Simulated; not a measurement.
{"formula": "TeSe2O6", "space_group": "P2_1/c", "property": "quasiparticle band gap", "method": {"name": "G₀W₀ from r²SCAN, without phonons or spin–orbit coupling, but for the values that name the coupling", "program": "dft", "known_error": "In our tests on 25 oxides such as SnO₂, CaO and LaAlO₃, G₀W₀ from r²SCAN missed 12 measured band gaps by 0.4 eV on average, either way, and lay 0.3 above 13 edges of absorption."}, "notes": ["For the gap with spin–orbit coupling, each band edge is moved as the coupling moves it in r²SCAN.", "Excitons absorb light below this gap: by some tens of meV in a covalent semiconductor, by up to several tenths of an eV in an oxide, and by 1 to 4 eV where molecular ions or separate groups, such as NO₂⁻ or VO₄³⁻, hold them.", "The DFT code gives the quasiparticle levels, and our own scripts extrapolate them in plane waves and k-points and interpolate them onto a denser mesh of k-points.", "Coordinates of k are in the reciprocal axes of the conventional cell."], "values": {"band_gap_eV": 3.32, "gap_type": "indirect", "valence_top_at": "near k = (0.22, 0, −0.47)", "conduction_bottom_at": "zone-boundary point k = (0.5, 0, 0)", "least_direct_gap_eV": 3.45, "least_direct_gap_at": "zone-boundary point k = (0.5, 0, 0)", "numerical_error_eV": 0.07, "quasiparticle_weight_at_valence_top": 0.76, "quasiparticle_weight_at_conduction_bottom": 0.8, "gap_between_the_same_states_in_r²SCAN_eV": 2.19, "gap_between_the_same_states_with_bare_exchange_eV": 8.6, "band_gap_with_spin_orbit_eV": 3.19, "least_direct_gap_with_spin_orbit_eV": 3.32}, "structure": {"cell": {"a": 4.93, "b": 8.901, "c": 7.157, "beta": 109.36}, "sites": [["Te", "2a", 0, 0, 0], ["Se", "4e", 0.3584, 0.1459, 0.6765], ["O", "4e", 0.0958, 0.0486, 0.7306], ["O", "4e", 0.2504, 0.1723, 0.1893], ["O", "4e", 0.37, 0.6478, 0.5986]], "relaxed_in": "r²SCAN", "starting_structure": "a calculated one from the Open Quantum Materials Database"}, "ground_state": {"method": "r²SCAN", "program": "dft", "energy_above_hull_meV_per_atom": 72, "band_gap_eV": 2.19, "band_gap_with_spin_orbit_eV": 2.06, "magnetic_order": "none"}, "notes_on_the_results": {"notes": ["On 24 k-points, with the screening and the empty bands cut off at 100 eV, G₀W₀'s gap is an unconverged 2.96 eV. Extrapolating the mesh, from 12 and 24 points, changes that by +0.01 eV. Extrapolating the basis, by runs with harder PAW files and cutoffs of up to 260 eV on a coarser mesh, and by a remainder that is fitted to higher cutoffs in small cells, changes it by +0.35 eV. An edge lies between the mesh's points, where the correction is interpolated. The numerical error is about ±0.07 eV, mostly from the basis."]}, "run_times": {"this_property": ["G₀W₀@r²SCAN quasiparticle energies with their ground state, 3 runs (18 atoms): from 17 s (24 k-points, 757 bands, 100 eV screening cutoff) to 48 s (4 k-points, 1,510 bands, 165 eV screening cutoff) on 16 vCPUs, summing to 86 s.", "G₀W₀@r²SCAN quasiparticle energies with their ground state, 2 runs (18 atoms, 4 k-points): 29 s (757 bands, 100 eV screening cutoff) and 62 s (808 bands, 105 eV screening cutoff) on 4 vCPUs (Intel Xeon).", "G₀W₀@r²SCAN quasiparticle energies with their ground state (18 atoms, 4 k-points, 2,904 bands, 260 eV screening cutoff): 56 s on 60 vCPUs (AMD EPYC).", "r²SCAN single point with band energies, 2 runs (18 atoms, 40 k-points): 6 s (bands at 2 k-points) and 20 s (bands at 11 k-points) on 4 vCPUs.", "r²SCAN+SOC single point with band energies (18 atoms, 40 k-points, with a search for the band edges over many further k-points): 22 s on 16 vCPUs (AMD EPYC).", "Together these used 93 vCPU-minutes."]}}